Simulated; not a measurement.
{"formula": "HfZrRh", "space_group": "Cmcm", "property": "electric field gradients and quadrupole couplings", "method": {"name": "r²SCAN", "program": "dft", "known_error": "In our tests on 74 crystals, 83 quadrupole couplings of various elements lay typically 10% from the measured ones, and within 25% four times in five, though small ones can be far off."}, "notes": ["The gradients are for atoms at rest. Vzz is the tensor's principal value of largest size. A coupling is the size of eQVzz/h, for the isotope's tabulated quadrupole moment Q (Stone, IAEA, INDC(NDS)-0833, 2021).", "Spin–orbit coupling is left out, which can move the gradients at and beside Hf. In our tests it moved some heavy elements' by next to nothing, and Bi's in Bi₂Se₃ by over half."], "caution": "Some of these results are doubtful; see the notes after them.", "structure": {"cell": {"a": 4.626, "b": 10.587, "c": 4.633}, "sites": [["Hf", "4c", 0, 0.0963, 0.25], ["Zr", "4c", 0, 0.406, 0.25], ["Rh", "4c", 0, 0.7484, 0.25]], "relaxed_in": "r²SCAN", "starting_structure": "a calculated one from the Alexandria database"}, "values": {"sites": {"Hf": {"Vzz_1e21_V_per_m2": 6.62, "asymmetry": 0.15, "Vzz_axis": "along b", "isotope": "177Hf", "quadrupole_coupling_size_MHz": 540, "highest_NQR_line_MHz": 115}, "Zr": {"Vzz_1e21_V_per_m2": 3.51, "asymmetry": 0.08, "isotope": "91Zr", "quadrupole_coupling_size_MHz": 15.0, "highest_NQR_line_MHz": 4.48}, "Rh": {"Vzz_1e21_V_per_m2": -2.18, "asymmetry": 0.03}}}, "ground_state": {"method": "r²SCAN", "program": "dft", "energy_above_hull_meV_per_atom": 15, "magnetic_order": "none"}, "notes_on_the_results": {"notes": ["At Zr and Rh, a coarser mesh of k-points may change the gradient by up to a quarter, or by 0.04 × 10²¹ V/m² where it is small.", "The remaining notes are on the crystal's structure and ground state.", "Another structure of this formula, one built by analogy with a form of HfZrIr, in space group Pnma, lies 10 meV per atom below the crystal."]}, "run_times": {"this_property": ["r²SCAN single point with electric field gradients (6 atoms, 3,456 k-points): 29 s on 16 vCPUs (Intel Xeon).", "r²SCAN single point with electric field gradients (6 atoms, 1,600 k-points): 40 s on 4 vCPUs (AMD EPYC).", "Together these used 10 vCPU-minutes."]}}